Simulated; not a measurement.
{"formula": "UPuFeIr", "space_group": "F-43m", "property": "Mössbauer parameters", "of": {"nucleus": "193Ir"}, "method": {"name": "r²SCAN", "program": "dft", "known_error": "In our tests its isomer shifts missed 7 measured ones by 0.12 mm/s on average, of a range of 2.5, but none was in an alloy."}, "notes": ["The parameters are for atoms at rest. They are calculated with harder PAW data than usual. Velocities are for the γ ray of 73 keV.", "The hyperfine field rests on the calculated magnetic order, leaves out its orbital and dipolar parts, which can be as large, and isn't given as a value. It has hardly been tested at this nucleus, and may be several times off.", "The isomer shift is against Ir metal, from the density at the nucleus by a straight line that is fitted to the measured shifts of 7 sites. So few sites make the known error itself unsure, and five of them are complex ions, which we calculated in salts of our own choice.", "The values leave out spin–orbit coupling.", "The remaining notes are on the crystal's structure and ground state.", "r²SCAN puts the magnetic metals Cr, Fe and Co too low in energy beside many of their compounds, so one that has been made can seem unstable, most of all where that element is among its competing phases.", "A partly filled 5f shell has several states in r²SCAN, and a calculation can end in one that is up to 0.1 eV per atom above the lowest, with another gap and another ranking of the magnetic orders. In our tests, r²SCAN's volumes for metals with moments on uranium, plutonium or americium ran from 6% too small to 15% too large.", "The ground state's moments on uranium and plutonium are the spins alone, without the orbital moments that spin–orbit coupling brings. The real moments on uranium and plutonium, and their order, may be quite different, and in many such metals they vanish.", "r²SCAN can give a metal moments that are too large, or that the real one lacks, and can choose the wrong order."], "caution": "The crystal's structure or ground state is in some doubt; see the notes after the results.", "structure": {"cell": {"a": 6.514}, "sites": [["U", "4a", 0, 0, 0], ["Pu", "4c", 0.25, 0.25, 0.25], ["Fe", "4b", 0.5, 0.5, 0.5], ["Ir", "4d", 0.75, 0.75, 0.75]], "relaxed_in": "r²SCAN", "starting_structure": "a calculated one from the Alexandria database"}, "values": {"sites": {"Ir": {"isomer_shift_mm_per_s": 1.59, "quadrupole_splitting_mm_per_s": 0, "contact_hyperfine_field_T": null}}}, "ground_state": {"method": "r²SCAN", "program": "dft", "energy_above_hull_meV_per_atom": 54, "magnetic_order": "ferrimagnetic"}, "notes_on_the_results": {"notes": ["At Ir the calculation gives a contact hyperfine field of −79.3 T, counted as positive along the crystal's net spin moment.", "By Löwdin's projections, Ir's d orbitals hold 7.74 electrons. These counts move charge from anions to cations, so they compare only between sites with like neighbours, and to about 0.03 electron.", "The remaining notes are on the crystal's structure and ground state.", "DFT can miss strong correlation in the 5f bands of uranium and plutonium, so the real states at the Fermi level may be quite different."]}, "run_times": {"this_property": ["r²SCAN single point with electric field gradients (4 atoms, 24×24×24 k-mesh, spin-polarised, 800 eV cutoff): 2.4 min on 16 vCPUs (Intel Xeon).", "r²SCAN single point with electric field gradients (4 atoms, 18×18×18 k-mesh, spin-polarised, 800 eV cutoff): 5.0 min on 4 vCPUs (Intel Xeon).", "r²SCAN single point (4 atoms, 15×15×15 k-mesh, spin-polarised): 3.0 min on 4 vCPUs (Intel Xeon).", "Together these used 71 vCPU-minutes."]}}